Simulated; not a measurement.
{"formula": "VMo2Al", "space_group": "P4_2/mmc", "property": "relaxed structure and formation energy", "method": {"name": "r²SCAN", "program": "dft", "known_error": "On alloys and other crystals with few anions or none in our tests, it missed measured formation enthalpies by 0.05 eV per atom and volumes by 1.5% on average. Its competing phases and elements may have used any of our builds. Put on one zero, their energies agreed within 0.13 meV per atom in nine of ten, but about one magnetic run in fifty ended in another state."}, "notes": ["A learned potential took the relaxation's first steps, and DFT finished it. No distortion of lower symmetry was looked for, except any that an order of spins or orbitals brings, so the crystal may be unstable against one.", "The hull is built from a list of measured and predicted phases of these elements, in the same method. Most of those were relaxed by a learned potential and then loosely by DFT, which in a few left the potential's cell as it was.", "In our tests the cohesive energies of 22 transition metals missed by 0.4 eV per atom on average, and a compound carries its elements' errors in proportion.", "The states at the Fermi level are averaged over about 0.1 eV.", "The formation energy is relative to bcc V, bcc Mo and fcc Al."], "structure": {"cell": {"a": 4.924, "c": 4.846}, "sites": [["V", "2e", 0, 0, 0.25], ["Mo", "4k", 0.2482, 0.5, 0.5], ["Al", "2c", 0, 0.5, 0]], "relaxed_in": "r²SCAN", "before_relaxation": {"source": "a calculated one from the Open Quantum Materials Database", "space_group": "P4_2/mmc", "cell": {"a": 4.957, "c": 4.849}, "sites": [["V", "2e", 0, 0, 0.25], ["Mo", "4k", 0.2478, 0.5, 0.5], ["Al", "2c", 0, 0.5, 0]]}}, "values": {"formation_energy_eV_per_atom": -0.25, "energy_above_hull_meV_per_atom": 25, "cohesive_energy_eV_per_atom": 5.13, "band_gap_eV": 0.0, "states_at_fermi_level_per_eV_per_atom": 0.57, "unenhanced_sommerfeld_coefficient_mJ_per_K2_per_mol_of_atoms": 1.33, "density_g_per_cm3": 7.63, "volume_Å3_per_atom": 14.69, "magnetic_order": "none", "dimensions_of_bonding": 3, "is_polar": false, "nearest_neighbours_Å": {"V–V": 2.42, "Mo–Mo": 2.44, "Mo–Al": 2.71}, "neighbours": {"V": "2 V at 2.42 Å (180° apart), 4 Al at 2.74 Å and 8 Mo at 3.00 Å", "Mo": "6 Mo (1 at 2.44, 1 at 2.48 and 4 at 2.99 Å), 4 Al (2 at 2.71 and 2 at 2.76 Å) and 4 V at 3.00 Å", "Al": "8 Mo (4 at 2.71 and 4 at 2.76 Å) and 4 V at 2.74 Å [icosahedron]"}, "lowest_mixture_of_other_formulas": [{"formula": "VMo5Al2", "space_group": "P-4m2", "share_of_atoms": 0.8, "formation_energy_eV_per_atom": -0.274, "structure_is_from": "OQMD"}, {"formula": "V3Al", "space_group": "Fm-3m", "share_of_atoms": 0.2, "formation_energy_eV_per_atom": -0.278, "structure_is_from": "our own calculations"}], "energy_above_that_mixture_meV_per_atom": 25}, "notes_on_the_results": {"notes": ["Another structure of this formula, one from OQMD in space group Ama2, lies 19 meV per atom below the crystal. That structure has a formation energy of −0.269 eV per atom and 14.6 Å³ per atom, and is listed with 8 atoms in its primitive cell. On its own mesh of k-points, that structure's gap is zero in r²SCAN.", "No lower state came from starting with parallel or opposed spins. The first, coarse run had moments, which died in the relaxation."]}, "run_times": {"relaxation_and_ground_state": ["The learned potential PET-OMat, first guess at the structure, which DFT may not use (8 atoms): 8 s on 4 vCPUs (AMD EPYC).", "r²SCAN single point, 11 runs: from 8 s (8 atoms, 5×5×5 k-mesh, spin-polarised) to 47 s (16 atoms, 144 k-points, spin-polarised, light settings) on 4 vCPUs (Intel Xeon), summing to 3.9 min.", "r²SCAN single point (16 atoms, 144 k-points, spin-polarised, light settings): 12 s on 16 vCPUs (AMD EPYC).", "r²SCAN relaxation, 2 runs (8 atoms, 320 k-points, spin-polarised): 11 s (5 steps) and 11 s (4 steps) on 16 vCPUs (AMD EPYC).", "r²SCAN single point with band energies (8 atoms, 360 k-points, bands at 193 k-points): 13 s on 4 vCPUs (Intel Xeon).", "Together these used 26 vCPU-minutes."]}}